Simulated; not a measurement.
{"formula": "Be2SiO4", "space_group": "R-3", "property": "infrared spectrum", "method": {"name": "r²SCAN, from the harmonic vibrations at Γ and the Born charges", "program": "dft", "known_error": "In our tests of r²SCAN on 200 measured infrared and Raman lines of 41 crystals, half of the frequencies were within 1.6% and nine in ten within 7%, soft ones worst, but no intensity was compared with a measurement."}, "notes": ["By symmetry, the optical modes are 21Ag + 21Eg, seen in Raman spectra alone; and 20Au + 20Eu, seen in infrared spectra alone.", "Only a few kinds of bond are examined in naming a mode's motion, so it may also stretch others.", "The lines are at their harmonic, transverse frequencies. Stability away from Γ wasn't calculated. Intensities are areas, averaged over directions and for a mole of the formula as it's written. A relative one has the largest as 100, and is null where symmetry forbids the line. Brackets give the direction of the field that is absorbed. Only the main shares of the kinetic energy are given.", "The remaining notes are on the crystal's structure and ground state.", "The gap in r²SCAN is typically 20 to 30% too narrow, by our tests."], "values": {"infrared_active_lines": 40, "strongest_line_cm-1": 693, "its_intensity_km_per_mol": 1278, "total_intensity_km_per_mol": 5909, "highest_polar_longitudinal_frequency_cm-1": 1122, "lines": [{"frequency_cm-1": 162, "symmetry": "Eg", "relative_intensity": null, "raman_active": true, "kinetic_energy": "O 72%, Si 19%"}, {"frequency_cm-1": 224, "symmetry": "Ag", "relative_intensity": null, "raman_active": true, "kinetic_energy": "O 47%, Si 36%, Be 17%"}, {"frequency_cm-1": 229, "symmetry": "Au (∥ c)", "relative_intensity": 0, "raman_active": false, "kinetic_energy": "O 94%"}, {"frequency_cm-1": 231, "symmetry": "Eg", "relative_intensity": null, "raman_active": true, "kinetic_energy": "O 49%, Si 34%, Be 17%"}, {"frequency_cm-1": 238, "symmetry": "Eu (⊥ c)", "relative_intensity": 0, "raman_active": false, "kinetic_energy": "O 67%, Si 26%"}, {"frequency_cm-1": 242, "symmetry": "Au (∥ c)", "relative_intensity": 0, "raman_active": false, "kinetic_energy": "O 66%, Si 27%"}, {"frequency_cm-1": 253, "symmetry": "Ag", "relative_intensity": null, "raman_active": true, "kinetic_energy": "O 73%, Si 19%"}, {"frequency_cm-1": 256, "symmetry": "Eg", "relative_intensity": null, "raman_active": true, "kinetic_energy": "O 77%"}, {"frequency_cm-1": 259, "symmetry": "Ag", "relative_intensity": null, "raman_active": true, "kinetic_energy": "O 87%"}, {"frequency_cm-1": 270, "symmetry": "Au (∥ c)", "relative_intensity": 0, "raman_active": false, "kinetic_energy": "O 49%, Si 30%, Be 21%"}, {"frequency_cm-1": 277, "symmetry": "Ag", "relative_intensity": null, "raman_active": true, "kinetic_energy": "O 53%, Si 37%"}, {"frequency_cm-1": 281, "symmetry": "Eg", "relative_intensity": null, "raman_active": true, "kinetic_energy": "O 73%, Si 20%"}, {"frequency_cm-1": 295, "symmetry": "Eu (⊥ c)", "relative_intensity": 0, "raman_active": false, "kinetic_energy": "O 75%"}, {"frequency_cm-1": 297, "symmetry": "Au (∥ c)", "relative_intensity": 0, "raman_active": false, "kinetic_energy": "O 96%"}, {"frequency_cm-1": 297, "symmetry": "Ag", "relative_intensity": null, "raman_active": true, "kinetic_energy": "O 79%"}, {"frequency_cm-1": 318, "symmetry": "Eu (⊥ c)", "relative_intensity": 0, "raman_active": false, "kinetic_energy": "O 60%, Si 28%"}, {"frequency_cm-1": 348, "symmetry": "Eg", "relative_intensity": null, "raman_active": true, "kinetic_energy": "O 64%, Si 27%"}, {"frequency_cm-1": 349, "symmetry": "Au (∥ c)", "relative_intensity": 5, "raman_active": false, "kinetic_energy": "O 94%"}, {"frequency_cm-1": 359, "symmetry": "Eu (⊥ c)", "relative_intensity": 0, "raman_active": false, "kinetic_energy": "O 78%"}, {"frequency_cm-1": 372, "symmetry": "Eu (⊥ c)", "relative_intensity": 0, "raman_active": false, "kinetic_energy": "O 69%, Be 18%"}, {"frequency_cm-1": 386, "symmetry": "Eg", "relative_intensity": null, "raman_active": true, "kinetic_energy": "O 75%"}, {"frequency_cm-1": 414, "symmetry": "Ag", "relative_intensity": null, "raman_active": true, "kinetic_energy": "O 66%, Si 30%"}, {"frequency_cm-1": 421, "symmetry": "Eu (⊥ c)", "relative_intensity": 16, "raman_active": false, "kinetic_energy": "O 79%"}, {"frequency_cm-1": 429, "symmetry": "Au (∥ c)", "relative_intensity": 0, "raman_active": false, "kinetic_energy": "O 42%, Be 34%, Si 24%"}, {"frequency_cm-1": 430, "symmetry": "Ag", "relative_intensity": null, "raman_active": true, "kinetic_energy": "O 82%"}, {"frequency_cm-1": 441, "symmetry": "Eu (⊥ c)", "relative_intensity": 0, "raman_active": false, "kinetic_energy": "O 81%, Be 16%"}, {"frequency_cm-1": 446, "symmetry": "Ag", "relative_intensity": null, "raman_active": true, "kinetic_energy": "O 55%, Be 36%"}, {"frequency_cm-1": 446, "symmetry": "Eg", "relative_intensity": null, "raman_active": true, "kinetic_energy": "O 81%, Be 15%"}, {"frequency_cm-1": 465, "symmetry": "Eg", "relative_intensity": null, "raman_active": true, "kinetic_energy": "O 62%, Be 20%, Si 19%"}, {"frequency_cm-1": 475, "symmetry": "Au (∥ c)", "relative_intensity": 0, "raman_active": false, "kinetic_energy": "O 68%, Si 22%"}, {"frequency_cm-1": 481, "symmetry": "Ag", "relative_intensity": null, "raman_active": true, "kinetic_energy": "O 70%, Be 27%"}, {"frequency_cm-1": 487, "symmetry": "Ag", "relative_intensity": null, "raman_active": true, "kinetic_energy": "O 64%, Be 29%"}, {"frequency_cm-1": 521, "symmetry": "Eu (⊥ c)", "relative_intensity": 0, "raman_active": false, "kinetic_energy": "O 51%, Be 32%, Si 17%"}, {"frequency_cm-1": 526, "symmetry": "Eg", "relative_intensity": null, "raman_active": true, "kinetic_energy": "O 57%, Be 28%, Si 15%"}, {"frequency_cm-1": 547, "symmetry": "Au (∥ c)", "relative_intensity": 0, "raman_active": false, "kinetic_energy": "O 64%, Be 28%"}, {"frequency_cm-1": 558, "symmetry": "Eu (⊥ c)", "relative_intensity": 0, "raman_active": false, "kinetic_energy": "O 62%, Be 27%"}, {"frequency_cm-1": 577, "symmetry": "Au (∥ c)", "relative_intensity": 2, "raman_active": false, "kinetic_energy": "O 55%, Si 26%, Be 19%"}, {"frequency_cm-1": 580, "symmetry": "Eg", "relative_intensity": null, "raman_active": true, "kinetic_energy": "O 71%, Be 20%"}, {"frequency_cm-1": 592, "symmetry": "Eu (⊥ c)", "relative_intensity": 19, "raman_active": false, "kinetic_energy": "O 62%, Be 25%"}, {"frequency_cm-1": 599, "symmetry": "Ag", "relative_intensity": null, "raman_active": true, "kinetic_energy": "O 46%, Be 39%"}, {"frequency_cm-1": 620, "symmetry": "Eg", "relative_intensity": null, "raman_active": true, "kinetic_energy": "O 69%, Be 23%"}, {"frequency_cm-1": 645, "symmetry": "Au (∥ c)", "relative_intensity": 9, "raman_active": false, "kinetic_energy": "O 69%, Be 28%", "motion": "stretches Be–O"}, {"frequency_cm-1": 673, "symmetry": "Ag", "relative_intensity": null, "raman_active": true, "kinetic_energy": "Be 60%, O 39%", "motion": "stretches Be–O"}, {"frequency_cm-1": 678, "symmetry": "Eg", "relative_intensity": null, "raman_active": true, "kinetic_energy": "Be 60%, O 39%", "motion": "stretches Be–O"}, {"frequency_cm-1": 681, "symmetry": "Eu (⊥ c)", "relative_intensity": 7, "raman_active": false, "kinetic_energy": "Be 60%, O 39%", "motion": "stretches Be–O"}, {"frequency_cm-1": 683, "symmetry": "Au (∥ c)", "relative_intensity": 1, "raman_active": false, "kinetic_energy": "Be 54%, O 45%", "motion": "stretches Be–O"}, {"frequency_cm-1": 693, "symmetry": "Eu (⊥ c)", "relative_intensity": 100, "raman_active": false, "kinetic_energy": "Be 52%, O 47%", "motion": "stretches Be–O"}, {"frequency_cm-1": 697, "symmetry": "Ag", "relative_intensity": null, "raman_active": true, "kinetic_energy": "Be 62%, O 38%", "motion": "stretches Be–O"}, {"frequency_cm-1": 698, "symmetry": "Au (∥ c)", "relative_intensity": 6, "raman_active": false, "kinetic_energy": "O 58%, Be 42%", "motion": "stretches Be–O"}, {"frequency_cm-1": 698, "symmetry": "Eg", "relative_intensity": null, "raman_active": true, "kinetic_energy": "Be 66%, O 32%", "motion": "stretches Be–O"}, {"frequency_cm-1": 708, "symmetry": "Ag", "relative_intensity": null, "raman_active": true, "kinetic_energy": "Be 57%, O 42%", "motion": "stretches Be–O"}, {"frequency_cm-1": 714, "symmetry": "Eg", "relative_intensity": null, "raman_active": true, "kinetic_energy": "Be 66%, O 33%", "motion": "stretches Be–O"}, {"frequency_cm-1": 719, "symmetry": "Eu (⊥ c)", "relative_intensity": 30, "raman_active": false, "kinetic_energy": "Be 77%, O 21%", "motion": "stretches Be–O"}, {"frequency_cm-1": 722, "symmetry": "Au (∥ c)", "relative_intensity": 29, "raman_active": false, "kinetic_energy": "Be 83%", "motion": "stretches Be–O"}, {"frequency_cm-1": 728, "symmetry": "Au (∥ c)", "relative_intensity": 47, "raman_active": false, "kinetic_energy": "Be 64%, O 34%", "motion": "stretches Be–O"}, {"frequency_cm-1": 736, "symmetry": "Eg", "relative_intensity": null, "raman_active": true, "kinetic_energy": "Be 66%, O 32%", "motion": "stretches Be–O"}, {"frequency_cm-1": 742, "symmetry": "Eu (⊥ c)", "relative_intensity": 3, "raman_active": false, "kinetic_energy": "Be 62%, O 36%", "motion": "stretches Be–O"}, {"frequency_cm-1": 753, "symmetry": "Au (∥ c)", "relative_intensity": 14, "raman_active": false, "kinetic_energy": "Be 82%", "motion": "stretches Be–O"}, {"frequency_cm-1": 776, "symmetry": "Ag", "relative_intensity": null, "raman_active": true, "kinetic_energy": "Be 79%, O 18%", "motion": "stretches Be–O"}, {"frequency_cm-1": 783, "symmetry": "Eu (⊥ c)", "relative_intensity": 12, "raman_active": false, "kinetic_energy": "Be 72%, O 24%", "motion": "stretches Be–O"}, {"frequency_cm-1": 785, "symmetry": "Eg", "relative_intensity": null, "raman_active": true, "kinetic_energy": "Be 52%, O 41%", "motion": "stretches Be–O"}, {"frequency_cm-1": 796, "symmetry": "Ag", "relative_intensity": null, "raman_active": true, "kinetic_energy": "Be 52%, O 48%", "motion": "stretches Be–O"}, {"frequency_cm-1": 799, "symmetry": "Au (∥ c)", "relative_intensity": 2, "raman_active": false, "kinetic_energy": "Be 52%, O 45%", "motion": "stretches Be–O"}, {"frequency_cm-1": 801, "symmetry": "Eu (⊥ c)", "relative_intensity": 0, "raman_active": false, "kinetic_energy": "Be 52%, O 40%", "motion": "stretches Be–O"}, {"frequency_cm-1": 813, "symmetry": "Eg", "relative_intensity": null, "raman_active": true, "kinetic_energy": "Be 51%, O 46%", "motion": "stretches Be–O"}, {"frequency_cm-1": 816, "symmetry": "Ag", "relative_intensity": null, "raman_active": true, "kinetic_energy": "Be 58%, O 38%", "motion": "stretches Be–O"}, {"frequency_cm-1": 879, "symmetry": "Ag", "relative_intensity": null, "raman_active": true, "kinetic_energy": "O 94%", "motion": "stretches Si–O"}, {"frequency_cm-1": 900, "symmetry": "Eu (⊥ c)", "relative_intensity": 69, "raman_active": false, "kinetic_energy": "O 70%, Si 25%", "motion": "stretches Si–O"}, {"frequency_cm-1": 904, "symmetry": "Au (∥ c)", "relative_intensity": 12, "raman_active": false, "kinetic_energy": "O 64%, Si 35%", "motion": "stretches Si–O"}, {"frequency_cm-1": 920, "symmetry": "Eg", "relative_intensity": null, "raman_active": true, "kinetic_energy": "O 63%, Si 35%", "motion": "stretches Si–O"}, {"frequency_cm-1": 927, "symmetry": "Ag", "relative_intensity": null, "raman_active": true, "kinetic_energy": "O 60%, Si 39%", "motion": "stretches Si–O"}, {"frequency_cm-1": 927, "symmetry": "Au (∥ c)", "relative_intensity": 29, "raman_active": false, "kinetic_energy": "O 62%, Si 36%", "motion": "stretches Si–O"}, {"frequency_cm-1": 938, "symmetry": "Eu (⊥ c)", "relative_intensity": 32, "raman_active": false, "kinetic_energy": "O 69%, Si 17%", "motion": "stretches Si–O"}, {"frequency_cm-1": 942, "symmetry": "Eg", "relative_intensity": null, "raman_active": true, "kinetic_energy": "O 58%, Si 35%", "motion": "stretches Si–O"}, {"frequency_cm-1": 952, "symmetry": "Ag", "relative_intensity": null, "raman_active": true, "kinetic_energy": "O 52%, Si 37%", "motion": "stretches Si–O"}, {"frequency_cm-1": 977, "symmetry": "Eu (⊥ c)", "relative_intensity": 13, "raman_active": false, "kinetic_energy": "O 60%, Si 29%", "motion": "stretches Si–O"}, {"frequency_cm-1": 1001, "symmetry": "Eg", "relative_intensity": null, "raman_active": true, "kinetic_energy": "O 53%, Be 33%", "motion": "stretches Be–O and Si–O"}, {"frequency_cm-1": 1008, "symmetry": "Au (∥ c)", "relative_intensity": 0, "raman_active": false, "kinetic_energy": "O 53%, Be 41%", "motion": "stretches Be–O and Si–O"}, {"frequency_cm-1": 1014, "symmetry": "Ag", "relative_intensity": null, "raman_active": true, "kinetic_energy": "O 50%, Si 39%", "motion": "stretches Si–O"}, {"frequency_cm-1": 1024, "symmetry": "Eg", "relative_intensity": null, "raman_active": true, "kinetic_energy": "O 54%, Si 26%, Be 20%", "motion": "stretches Si–O"}, {"frequency_cm-1": 1028, "symmetry": "Eu (⊥ c)", "relative_intensity": 0, "raman_active": false, "kinetic_energy": "O 54%, Si 38%", "motion": "stretches Si–O"}, {"frequency_cm-1": 1031, "symmetry": "Au (∥ c)", "relative_intensity": 0, "raman_active": false, "kinetic_energy": "O 59%, Si 30%", "motion": "stretches Si–O"}]}, "structure": {"cell": {"a": 12.465, "c": 8.241}, "sites": [["Be", "18f", 0.0156, 0.21, 0.4156], ["Be", "18f", 0.0174, 0.2117, 0.0844], ["Si", "18f", 0.0159, 0.2115, 0.7499], ["O", "18f", 0, 0.6671, 0.5834], ["O", "18f", 0.0868, 0.2089, 0.5847], ["O", "18f", 0.0881, 0.2095, 0.2498], ["O", "18f", 0.0877, 0.2098, 0.9152]], "relaxed_in": "r²SCAN", "starting_structure": "a measured one from the Crystallography Open Database"}, "ground_state": {"method": "r²SCAN", "program": "dft", "energy_above_hull_meV_per_atom": 0, "magnetic_order": "none"}, "notes_on_the_results": {"notes": ["The Born charges, as means over directions and each element's atoms, are 1.93 for Be, 3.21 for Si and −1.77 for O. A line's dipole needn't follow from the mean Born charges, since their principal values run from −2.33 to −1.14 for O."]}, "run_times": {"this_property": ["r²SCAN DFPT Γ-point phonons, permittivity and Born charges with their ground state (42 atoms, 3×3×3 k-mesh, further k-points of its own for the field's response): 47 s on 16 vCPUs (AMD EPYC)."]}}